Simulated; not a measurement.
{"formula": "La2PdAu3Sn2", "space_group": "P3m1", "property": "orbital make-up of the electronic states", "method": {"name": "r²SCAN, with Löwdin's projections of the states", "program": "our DFT code", "known_error": "In our tests on 61 crystals, our DFT code and VASP agreed within 0.05 eV on a centre and 1 point on a share nine times in ten, but another choice of orbitals often changes a share by 10 to 60% of itself, and typically moves a centre by 0.1 eV, or by 0.3 for an early metal's d and 0.7 for a metal's p."}, "notes": ["Our DFT code projects the states on free atoms' orbitals, made orthogonal by Löwdin's method, and our own script averages over energy, so counts and shares are approximate.", "A shell's centre is the mean energy of the middle 80% of its filled states, over all its element's atoms, and its marks are the means around their 10% and 90% points. Its count includes its share of the bonds, so a formally empty shell has one too.", "Energies are from the Fermi level, and states are counted down to −12 eV, or −17 for La 5d, Sn 5s and Sn 5p. A shell may have gaps between its marks, so its centre is a mean and needn't be a level. Weight in a distant band can pull a mark far out, and the centre too.", "Densities of states are of both spins, and are converged to about 5%, except beside narrow peaks and in dips. Those at the Fermi level are averaged over about 0.1 eV, so beside a steep edge they take in its tail.", "The rest of the states lies in shells that aren't named, such as most elements' outer s, or in no orbital, as between the atoms. Most metals' empty p shells aren't projected on, so their neighbours' counts and shares take in part of that weight.", "The d shell of La is wide enough to take in part of the neighbours' states, so its weight in the filled states and at the Fermi level can be too high.", "The f shell of La is empty in the free atom, so its count is mixed in from other states, and its weight in the filled states and at the Fermi level depends much on the projection.", "These states are calculated without spin–orbit coupling, which would split Au 5d and Sn 5p."], "structure": {"cell": {"a": 4.739, "c": 9.708}, "sites": [["La", "1a", 0, 0, 0], ["La", "1b", "1/3", "2/3", 0.498], ["Pd", "1a", 0, 0, 0.3264], ["Au", "1a", 0, 0, 0.6463], ["Au", "1b", "1/3", "2/3", 0.1664], ["Au", "1b", "1/3", "2/3", 0.8544], ["Sn", "1c", "2/3", "1/3", 0.2653], ["Sn", "1c", "2/3", "1/3", 0.7479]], "relaxed_in": "r²SCAN", "starting_structure": "a calculated one from the Open Quantum Materials Database"}, "values": {"filled_shells": {"La 5d": {"electrons_per_atom": 2.1, "centre_eV": -2.66, "lower_mark_eV": -6.4, "upper_mark_eV": -0.3}, "La 4f": {"electrons_per_atom": 0.2, "centre_eV": -2.27, "lower_mark_eV": -5.2, "upper_mark_eV": -0.2}, "Pd 4d": {"electrons_per_atom": 9.3, "centre_eV": -2.89, "lower_mark_eV": -4.4, "upper_mark_eV": -1.8}, "Au 5d": {"electrons_per_atom": 9.6, "centre_eV": -4.76, "lower_mark_eV": -5.6, "upper_mark_eV": -3.5}, "Sn 5s": {"electrons_per_atom": 1.5, "centre_eV": -7.4, "lower_mark_eV": -8.8, "upper_mark_eV": -2.3}, "Sn 5p": {"electrons_per_atom": 2.9, "centre_eV": -2.6, "lower_mark_eV": -5.7, "upper_mark_eV": -0.3}}, "states_at_the_fermi_level_per_eV_per_atom": 0.64, "mean_states_per_eV_per_atom_in_ranges_from_the_fermi_level": {"−1.5 to 0 eV": 0.55, "−0.3 to 0 eV": 0.68, "0 to 0.3 eV": 0.63, "0 to 1.5 eV": 0.35}, "shares_at_the_fermi_level_percent": {"Sn 5p": 34, "La 5d": 34, "Pd 4d": 8, "Au 5d": 7, "La 4f": 3, "Sn 5s": 2, "the rest": 12}, "states_at_the_fermi_level_per_eV_per_atom_of_its_element": {"La 5d": 0.86, "La 4f": 0.089, "Pd 4d": 0.39, "Au 5d": 0.12, "Sn 5s": 0.04, "Sn 5p": 0.87}}, "ground_state": {"method": "r²SCAN", "program": "our DFT code", "energy_above_hull_meV_per_atom": 51, "magnetic_order": "none"}, "notes_on_the_results": {"notes": ["Within 1.5 eV of the Fermi level the density of states, per eV and atom and averaged over about 0.1 eV, is highest (0.72) at −0.15 eV. Within 1.5 eV of the Fermi level it is lowest (0.18) at +1.00 eV."]}, "run_times": {"this_property": ["Our DFT code, r²SCAN single point with density of states (8 atoms, 324 k-points, 1,792-point k-mesh for the density of states): 32 s on 16 vCPUs (AMD EPYC)."]}}